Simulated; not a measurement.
{"formula": "Co3Ni4Ir2", "space_group": "C2/m", "property": "magnetic ground state among collinear orders", "method": {"name": "r²SCAN", "program": "dft", "known_error": "On metals of V to Ni other than oxides and halides in our tests, it told rightly whether a magnet has a net moment or is an antiferromagnet in 82 of 96, made strong magnets' net moments 14% too large on average, and gave moments to 13 of 22 that have no magnetic order. Its competing phases and elements may have used any of our builds. Put on one zero, their energies agreed within 0.13 meV per atom in nine of ten, but about one magnetic run in fifty ended in another state."}, "notes": ["The moments are spins alone, and a site's is that within a sphere whose radius is about 0.4 of its atom's shortest bond.", "A label such as Co1 counts that element's sites, in the structure's order.", "The values with spin–orbit coupling rest on a further run, with no atom moved and the spins started along c. All the others leave it out.", "Moments that are too large can reverse the polarisation's sign, as they do in iron.", "r²SCAN puts the magnetic metals Cr, Fe and Co too low in energy beside many of their compounds, so one that has been made can seem unstable, most of all where that element is among its competing phases.", "In our tests r²SCAN made most magnetic metals' net moments too large, a few by over half. A weak moment can be several times too large, and even a large one may not be real.", "The magnetic orders were compared without spin–orbit coupling, which is strong on Ir, and can change which is lowest."], "caution": "Some of these results are doubtful; see the notes after them.", "structure": {"cell": {"a": 8.104, "b": 3.622, "c": 7.612, "beta": 110.31}, "sites": [["Co", "2a", 0, 0, 0], ["Co", "4i", 0.34, 0, 0.4471], ["Ni", "4i", -0.0004, 0, 0.6664], ["Ni", "4i", 0.3328, 0, 0.1112], ["Ir", "4i", 0.3299, 0, 0.7721]], "relaxed_in": "r²SCAN", "starting_structure": "a calculated one from the Alexandria database"}, "values": {"magnetic_order": "ferromagnetic", "kind_of_order_is_decided_in_this_method": true, "net_moment_μB_per_formula_unit": 10.79, "magnetisation_T": 1.2, "site_moments_μB": {"Co1": 2.07, "Co2": 2.06, "Ni1": 0.84, "Ni2": 0.88, "Ir": 0.88}, "spin_polarisation_at_fermi_level_percent": -61, "with_spin_orbit": {"sizes_of_spin_moments_μB": {"Co": 2.05, "Ni": 0.84, "Ir": 0.84}, "net_spin_moment_μB_per_formula_unit": 10.6}, "without_it_on_the_same_k_points": {"sizes_of_spin_moments_μB": {"Co": 2.06, "Ni": 0.86, "Ir": 0.88}, "net_spin_moment_μB_per_formula_unit": 10.82}, "list_of_orders": [{"order": "parallel spins", "energy_meV_per_magnetic_atom": 0}, {"order": "spins opposed in none of the Co2–Co2 pairs at 2.43 Å, none of the Co2–Ni1 pairs at 2.50 Å, none of the Ir–Ni1 pairs at 2.51 Å, none of the Ni2–Ni2 pairs at 2.52 Å and all of the Co1–Ni2 pairs at 2.53 Å (0.6 μB on Ir)", "energy_meV_per_magnetic_atom": 71}, {"order": "spins opposed in all of the Co2–Co2 pairs at 2.43 Å, half of the Co2–Ni1 pairs at 2.50 Å, none of the Ir–Ni1 pairs at 2.51 Å, none of the Ni2–Ni2 pairs at 2.52 Å and none of the Co1–Ni2 pairs at 2.53 Å", "energy_meV_per_magnetic_atom": 101}]}, "ground_state": {"method": "r²SCAN", "program": "dft", "energy_above_hull_meV_per_atom": 28}, "notes_on_the_results": {"notes": ["By their coarse meshes of k-points, the list's energies can be several meV off.", "The polarisation is averaged over about 0.1 eV, and is negative since it favours the minority spin.", "This is the lowest state found from 42 collinear starts. The list's distances and energies, per Co or Ni atom, are from rougher runs with fewer k-points, on the structure relaxed from parallel spins. With the two compared states relaxed and with the full k-points, the best other state lies 68 meV per Co or Ni atom higher. The list leaves out further states, from +103 up."]}}